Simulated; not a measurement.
{"formula": "NiRuTeO6", "space_group": "P-31c", "property": "phonon spectrum", "method": {"name": "harmonic phonons by finite displacements in r²SCAN+U", "program": "Our DFT code for the forces and phonopy 4.13 for the interpolation, with our own scripts for the force constants and sums", "known_error": "In our tests of r²SCAN, 11 of 136 crystals with a measured structure had an imaginary mode, and in 7 crystals whose lowest mode was at 20i to 73i cm⁻¹, VASP's lay within 9 cm⁻¹ of it."}, "notes": ["The force constants are from frozen waves at 4 distinct wavevectors, on a superlattice that is at least 10 Å across.", "The electrons are smeared by 0.15 eV, which weakens any anomaly that comes from the Fermi surface.", "The zone's boundary is listed only where a wave doubles the cell.", "The forces are those of its calculated ferrimagnetic order at 0 K.", "r²SCAN can invent an imaginary mode in a magnetic metal: in our test it gave a stable ferromagnet (hcp Co) a large one, in two programs.", "The k-points can move a metal's low modes far: in our tests a denser mesh raised one by half in one metal, and made a large imaginary one real in another.", "The dispersion's lines are in the reciprocal axes of the conventional cell, and run from Γ up to the wave that doubles the primitive cell. A point with * is interpolated, which is least sure for the lowest branches, and can make a real mode imaginary.", "A negative frequency is an imaginary one.", "The values leave out spin–orbit coupling.", "The remaining notes are on the crystal's structure and ground state.", "The magnetic orders were compared without spin–orbit coupling, which is strong on Ru, and can change which is lowest.", "r²SCAN+U can choose the wrong magnetic order, or give one to a crystal that really has none."], "caution": "Some of these results are doubtful; see the notes after them.", "structure": {"cell": {"a": 5.115, "c": 8.743}, "sites": [["Ni", "2b", 0, 0, 0], ["Ru", "2c", "1/3", "2/3", 0.25], ["Te", "2d", "2/3", "1/3", 0.25], ["O", "12i", 0.0032, 0.3498, 0.6309]], "relaxed_in": "r²SCAN+U (U = 2.4 eV on Ni)", "starting_structure": "a calculated one from the Alexandria database"}, "values": {"has_imaginary_modes": true, "most_imaginary_frequency_cm-1": -259, "most_imaginary_at": "M", "highest_frequency_cm-1": 697, "optical_frequencies_at_gamma_cm-1": [89, 89, 115, 115, 143, 150, 164, 172, 172, 179, 180, 180, 181, 204, 204, 271, 271, 276, 302, 302, 318, 318, 319, 336, 336, 368, 390, 390, 405, 424, 424, 482, 510, 527, 534, 534, 539, 539, 548, 569, 569, 585, 590, 590, 612, 636, 636, 650, 650, 668, 697], "frequencies_at_zone_boundary_cm-1": {"M": [-259, -238, 111, 112, 120, 124, 148, 154, 161, 167, 169, 174, 179, 199, 201, 222, 232, 233, 237, 258, 276, 281, 306, 310, 334, 341, 344, 353, 401, 403, 413, 422, 462, 471, 496, 515, 519, 522, 532, 534, 545, 549, 563, 587, 593, 599, 602, 611, 615, 622, 646, 652, 682, 682], "L": [-248, -248, 112, 112, 126, 126, 145, 145, 166, 166, 175, 175, 179, 179, 214, 214, 220, 220, 257, 257, 286, 286, 318, 318, 323, 323, 348, 348, 403, 403, 421, 421, 464, 464, 506, 506, 521, 521, 530, 530, 548, 548, 577, 577, 584, 584, 614, 614, 627, 627, 643, 643, 682, 682], "A": [56, 56, 56, 56, 93, 93, 146, 146, 146, 146, 158, 158, 187, 187, 195, 195, 195, 195, 285, 285, 285, 285, 293, 293, 325, 325, 325, 325, 391, 391, 410, 410, 410, 410, 493, 493, 539, 539, 539, 539, 540, 540, 577, 577, 577, 577, 603, 603, 644, 644, 644, 644, 682, 682]}, "dispersion_cm-1": {"(ζ, 0, 0)": {"ζ = 0": [0, 0, 0, 89, 89, 115, 115, 143, 150, 164, 172, 172, 179, 180, 180, 181, 204, 204, 271, 271, 276, 302, 302, 318, 318, 319, 336, 336, 368, 390, 390, 405, 424, 424, 482, 510, 527, 534, 534, 539, 539, 548, 569, 569, 585, 590, 590, 612, 636, 636, 650, 650, 668, 697], "ζ = 1/4*": [-177, -166, 60, 92, 119, 124, 132, 135, 155, 167, 169, 173, 175, 187, 193, 197, 203, 230, 240, 265, 295, 311, 314, 319, 331, 334, 337, 341, 384, 402, 404, 408, 423, 431, 492, 511, 523, 525, 525, 526, 546, 562, 571, 580, 582, 589, 603, 611, 636, 640, 642, 644, 679, 687], "ζ = 1/2": [-259, -238, 111, 112, 120, 124, 148, 154, 161, 167, 169, 174, 179, 199, 201, 222, 232, 233, 237, 258, 276, 281, 306, 310, 334, 341, 344, 353, 401, 403, 413, 422, 462, 471, 496, 515, 519, 522, 532, 534, 545, 549, 563, 587, 593, 599, 602, 611, 615, 622, 646, 652, 682, 682]}, "(ζ, ζ, 0)": {"ζ = 0": [0, 0, 0, 89, 89, 115, 115, 143, 150, 164, 172, 172, 179, 180, 180, 181, 204, 204, 271, 271, 276, 302, 302, 318, 318, 319, 336, 336, 368, 390, 390, 405, 424, 424, 482, 510, 527, 534, 534, 539, 539, 548, 569, 569, 585, 590, 590, 612, 636, 636, 650, 650, 668, 697], "ζ = 1/3*": [-188, -188, 24, 37, 128, 128, 136, 136, 161, 162, 162, 164, 193, 193, 217, 221, 221, 237, 268, 268, 272, 272, 302, 311, 311, 314, 355, 355, 399, 414, 419, 419, 457, 469, 495, 495, 497, 521, 527, 527, 563, 563, 571, 571, 598, 598, 605, 616, 616, 628, 649, 649, 684, 684], "ζ = 1/2": [-259, -238, 111, 112, 120, 124, 148, 154, 161, 167, 169, 174, 179, 199, 201, 222, 232, 233, 237, 258, 276, 281, 306, 310, 334, 341, 344, 353, 401, 403, 413, 422, 462, 471, 496, 515, 519, 522, 532, 534, 545, 549, 563, 587, 593, 599, 602, 611, 615, 622, 646, 652, 682, 682]}, "(0, 0, ζ)": {"ζ = 0": [0, 0, 0, 89, 89, 115, 115, 143, 150, 164, 172, 172, 179, 180, 180, 181, 204, 204, 271, 271, 276, 302, 302, 318, 318, 319, 336, 336, 368, 390, 390, 405, 424, 424, 482, 510, 527, 534, 534, 539, 539, 548, 569, 569, 585, 590, 590, 612, 636, 636, 650, 650, 668, 697], "ζ = 1/4*": [29, 29, 49, 78, 78, 126, 126, 128, 152, 162, 164, 164, 182, 185, 185, 186, 201, 201, 274, 274, 281, 296, 296, 309, 320, 320, 331, 331, 376, 397, 397, 401, 420, 420, 485, 504, 532, 536, 536, 539, 539, 546, 571, 571, 585, 585, 591, 610, 639, 639, 648, 648, 672, 693], "ζ = 1/2": [56, 56, 56, 56, 93, 93, 146, 146, 146, 146, 158, 158, 187, 187, 195, 195, 195, 195, 285, 285, 285, 285, 293, 293, 325, 325, 325, 325, 391, 391, 410, 410, 410, 410, 493, 493, 539, 539, 539, 539, 540, 540, 577, 577, 577, 577, 603, 603, 644, 644, 644, 644, 682, 682]}}, "density_of_states": {"bin_width_cm-1": 40, "percent_of_modes": [0, 2, 4, 7, 12, 5, 4, 7, 7, 2, 7, 2, 6, 8, 8, 7, 5, 3], "percent_imaginary": 3.6}, "mean_frequency_cm-1": null, "zero_point_energy_meV_per_atom": null, "vibrational_entropy_J_per_K_mol_atoms": null, "isochoric_heat_capacity_J_per_K_mol_atoms": null}, "ground_state": {"method": "r²SCAN+U", "program": "our DFT code", "energy_above_hull_meV_per_atom": 73, "magnetic_order": "ferrimagnetic"}, "notes_on_the_results": {"notes": ["The imaginary modes weren't calculated again with more k-points, although too few can make one where the bands are steep.", "There are imaginary modes at 2 of the 4 wavevectors that were calculated. The lowest calculated mode is 259i cm⁻¹ at M. It has 52% of its kinetic energy on O, 26% on Te and 22% on Ru, and moves the atoms mostly perpendicular to c. O moves furthest. So the crystal, as calculated, would distort at 0 K.", "The sums over the modes don't count as values, since they need every mode to be real. With every imaginary mode, which is 3.6% of all, taken as a real one of the same size, the sums over the zone give a mean frequency of 373 cm⁻¹, a zero-point energy of 69.4 meV per atom, and at 298 K an entropy of 17.8 and a heat capacity of 18.7 J/(K·mol of atoms). The lowest gap in the spectrum runs from 360 to 367 cm⁻¹.", "It's calculated as a metal, without LO–TO splitting, so if the real crystal has a gap, the top of each band of modes may be too low.", "The remaining notes are on the crystal's structure and ground state.", "The Ru ions lie on a symmetry axis and, by a rough count from the net moment, may have their d level partly filled, and no run started from a Jahn–Teller distortion that alternates from ion to ion. So r²SCAN+U could have missed a gap that needs such a distortion, or an order of the orbitals or charges.", "The crystal comes out as a metal with its U, which suits insulators: a U favours moments, and an order of charges or orbitals that would open a gap can be missed."]}, "run_times": {"this_property": ["Our DFT code, r²SCAN+U single point, 48 runs (spin-polarised): from 22 s (18 atoms, 384 k-points) to 7.9 min (36 atoms, 192 k-points) on 16 vCPUs, summing to 3.3 h.", "phonopy, phonon spectrum and thermal properties from given force constants (18 atoms): 3 s on 4 vCPUs (AMD EPYC).", "phonopy, phonon density of states from given force constants (18 atoms): 2 s on 4 vCPUs (AMD EPYC).", "phonopy, phonon dispersion from given force constants (18 atoms): 2 s on 4 vCPUs (AMD EPYC).", "Together these used 52 vCPU-hours."]}}